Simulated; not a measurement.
{"formula": "EuMn2P2", "space_group": "P-3m1", "property": "Bader charges", "method": {"name": "r²SCAN, with Bader's analysis of the density", "program": "our DFT code", "known_error": "In our tests on over 100 crystals, our DFT code's and VASP's mean charges of an element differed by 0.01 e in the median, and by about 0.3 e at most, in perchlorates, where our DFT code's match a calculation with all the electrons."}, "notes": ["A Bader charge is not an oxidation state: in a salt it's usually smaller, and in an alloy it also counts how the atoms share the space.", "Our own script averages the atoms' charges, and gives any maximum of the density on a bond between two like atoms of a non-metal or metalloid to those atoms.", "Electrons between the atoms, as in an electride, count as an atom's unless the density has a maximum there.", "The remaining notes are on the crystal's structure and ground state.", "r²SCAN can make the volume of a compound of divalent Eu 5% too small.", "r²SCAN can give a metal moments that are too large, or that the real one lacks, and can choose the wrong order.", "r²SCAN's large moments on Mn made several metals' volumes over 5% too large in our tests."], "caution": "The crystal's structure or ground state is in some doubt; see the notes after the results.", "structure": {"cell": {"a": 4.091, "c": 6.865}, "sites": [["Eu", "1a", 0, 0, 0], ["Mn", "2d", "1/3", "2/3", 0.3815], ["P", "2d", "1/3", "2/3", 0.7313]], "relaxed_in": "r²SCAN", "starting_structure": "a measured one from the Crystallography Open Database"}, "values": {"mean_charges_e": {"Eu": 1.42, "Mn": 0.86, "P": -1.57}, "mean_basin_volumes_Å3": {"Eu": 19.3, "Mn": 13.7, "P": 26.4}}, "ground_state": {"method": "r²SCAN", "program": "our DFT code", "energy_above_hull_meV_per_atom": 0, "magnetic_order": "antiferromagnetic", "kind_of_order_is_decided_in_this_method": false}, "notes_on_the_results": {"notes": ["The remaining notes are on the crystal's structure and ground state.", "An atom of Mn has a shortest bond of 2.40 Å, against 2.53 in the starting structure.", "The magnetic order is undecided, since the lowest states are too close to rank with confidence.", "r²SCAN puts europium's filled 4f states too high, which often closes a gap. In that functional the crystal's electrons nearly fill whole bands, so the real one may well be a semiconductor."]}, "run_times": {"this_property": ["Our DFT code, r²SCAN single point with Bader charges (10 atoms, 676 k-points, spin-polarised): 30 s on 16 vCPUs (AMD EPYC)."]}}